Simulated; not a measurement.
{"formula": "LiVF6", "space_group": "C2/m", "property": "elastic stiffness", "method": {"name": "r²SCAN, from the stresses under small strains with the atoms relaxed, at 0 K", "program": "dft", "known_error": "In our tests of r²SCAN on semiconductors and insulators without moments, the bulk modulus was typically 6% from the measured one (167 crystals), and the shear modulus 4%, mostly too high (57)."}, "notes": ["The remaining notes are on the crystal's structure and ground state.", "The gap of a halide in r²SCAN is typically 25 to 35% too narrow, by our tests."], "caution": "Some of these results are doubtful; see the notes after them.", "structure": {"cell": {"a": 8.972, "b": 5.349, "c": 5.161, "beta": 125.17}, "sites": [["Li", "2a", 0, 0, 0], ["V", "2d", 0, 0.5, 0.5], ["F", "4i", 0.2664, 0, 0.1723], ["F", "8j", 0.0466, 0.2649, 0.3121]], "relaxed_in": "r²SCAN", "starting_structure": "a calculated one from the Materials Project"}, "values": {"bulk_modulus_GPa": null, "shear_modulus_GPa": null, "young_modulus_GPa": null, "poisson_ratio": null, "elastically_stable": null, "elastic_constants_GPa": null, "density_g_per_cm3": 2.82}, "ground_state": {"method": "r²SCAN", "program": "dft", "energy_above_hull_meV_per_atom": 0, "magnetic_order": "none"}, "notes_on_the_results": {"notes": ["A strain of about 1% moves atoms by up to 0.29 Å, too far for the stresses to be taken as linear in it, so there are no reliable elastic constants. The crystal is very soft along that motion, or unstable. Atoms of the site F2, counting that element's sites in the structure's order, move furthest, one of them roughly along [011], under the strain ε₂ = −1%, ε₄ = −1.5% (x along a and y in the plane of a and b).", "A linear fit to the stresses all the same gives, in GPa, C₁₁ = 44.0, C₁₂ = 6.5, C₁₃ = 1.4, C₂₂ = 38.8, C₂₃ = 8.7, C₃₃ = 32.1, C₄₄ = −1.2, C₅₅ = 22.5, C₆₆ = −13.0, C₁₅ = 8.7, C₂₅ = 0.1, C₃₅ = 1.6, C₄₆ = −29.5 (atoms relaxed under strains of about 1%, x along a and y in the plane of a and b). By those the crystal would be mechanically unstable, but such a fit can't show that it is. These numbers may be far off, and don't count as results."]}, "run_times": {"this_property": ["r²SCAN relaxation in a fixed cell for the elastic constants, 8 runs (8 atoms, 192 k-points): from 5 s (4 steps) to 16 s (6 steps) on 16 vCPUs (Intel Xeon), summing to 82 s."]}}